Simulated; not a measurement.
{"formula": "Zr2CoCu", "space_group": "Amm2", "property": "plasma frequency and Fermi velocity", "method": {"name": "r²SCAN", "program": "The DFT code and BoltzTraP2 26.3.1", "known_error": "In our tests on 28 metals, its plasma frequencies missed the measured ones by 13% in the median and were mostly too high, most of all in the magnets Fe and FeSn, at 1.7 and 2.6 times the measured."}, "notes": ["BoltzTraP2 interpolated the bands from 662 irreducible k-points. The sums over the Fermi surface are at 300 K, without spin–orbit coupling. The plasma frequency is Drude's, unscreened. All electrons are taken to have one mean free path λ, which isn't calculated. Correlations that make electrons heavier are left out.", "These are the figures of the magnetic order that is given, and can change much with that order.", "The remaining notes are on the crystal's structure and ground state.", "r²SCAN puts the magnetic metals Cr, Fe and Co too low in energy beside many of their compounds, so one that has been made can seem unstable, most of all where that element is among its competing phases.", "r²SCAN can give a metal moments that are too large, or that the real one lacks, and can choose the wrong order."], "caution": "The crystal's structure or ground state is in some doubt; see the notes after the results.", "structure": {"cell": {"a": 4.171, "b": 3.255, "c": 10.025}, "sites": [["Zr", "2a", 0, 0, 0], ["Zr", "2b", 0.5, 0, 0.28], ["Co", "2a", 0, 0, 0.7227], ["Cu", "2b", 0.5, 0, 0.5598]], "relaxed_in": "r²SCAN", "starting_structure": "a calculated one, made by putting other elements into a structure from the Materials Project or the Crystallography Open Database and relaxing it with the learned potential PET-OMat"}, "values": {"plasma_frequency_eV": 2.61, "rms_fermi_velocity_1e5_m_per_s": 2.8, "resistivity_times_mean_free_path_1e-16_ohm_m2": 21.8, "lowest_plasma_frequency_eV": 2.35, "highest_plasma_frequency_eV": 2.76, "resistivity_times_mean_free_path_along_best_axis_1e-16_ohm_m2": 19.9, "resistivity_times_mean_free_path_along_worst_axis_1e-16_ohm_m2": 26.3}, "ground_state": {"method": "r²SCAN", "program": "dft", "energy_above_hull_meV_per_atom": 44, "magnetic_order": "antiferromagnetic"}, "notes_on_the_results": {"notes": ["The plasma frequency is 2.76 eV along b, 2.69 along c and 2.35 along a, with a root mean square of 2.61. On their own k-mesh, these sums have 0.56 states per eV and atom at the Fermi level.", "The resistivity times λ is 19.9 × 10⁻¹⁶ Ω m² along b, 20.4 along c and 26.3 along a, with a harmonic mean of 21.8.", "The remaining notes are on the crystal's structure and ground state.", "Another structure of this formula, one from OQMD in space group P2_1/m, lies 5 meV per atom below the crystal."]}, "run_times": {"this_property": ["r²SCAN single point with band energies, 5 runs (8 atoms, 1,536 k-points, spin-polarised): from 29 s (bands at 102 k-points) to 79 s (bands at 320 k-points) on 16 vCPUs (AMD EPYC), summing to 4.9 min.", "BoltzTraP2, band interpolation and Boltzmann transport, 3 runs (8 atoms, 12 bands): from 5 s (102 irreducible k-points) to 10 s (662 irreducible k-points) on 4 vCPUs (AMD EPYC), summing to 21 s.", "Together these used 80 vCPU-minutes."]}}